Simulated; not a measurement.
{"formula": "Mg(NH3)2I2", "space_group": "C2/m", "property": "refractive index and optical absorption", "method": {"name": "r²SCAN+rVV10 by independent particles, moved to HSE06's gap, without excitons, local fields, phonons or spin–orbit coupling", "program": "dft", "known_error": "In our tests on 54 crystals with direct gaps over 1.2 eV, it missed the refractive index measured below the gap by 3% on average, while Abbe numbers were about a quarter too high, and absorption near the edge was often only half the measured."}, "notes": ["Local fields would lower the index and the absorption most for light polarised perpendicular to its chains. If p, d or f levels of I form a band edge, spin–orbit coupling mixes them, which can shrink the spread between polarisations.", "The onsets rest on HSE06's gap, which is too narrow in such halides, and leave out excitons, which lower a real edge and so take back part of that error. In our tests on five, that gap lay from 1.5 eV under the measured edge of absorption to 0.3 above it.", "The remaining notes are on the crystal's structure and ground state.", "The gap in r²SCAN+rVV10 is typically 20 to 30% too narrow, by our tests.", "With spin–orbit coupling a gap in r²SCAN+rVV10 is usually too narrow, so it needn't be nearer the real one than the gap without."], "caution": "Some of these results are doubtful; see the notes after them.", "values": {"refractive_index_at_long_wavelengths": 1.81, "electronic_permittivity": 3.29, "refractive_index_at_589_nm": 1.85, "refractive_index_at_589_nm_by_polarisation": {"at 11° from a": 1.8, "along b": 1.87, "at 12° from c": 1.88}, "birefringence_at_long_wavelengths": 0.072, "birefringence_at_589_nm": 0.078, "abbe_number": 30, "onset_of_direct_absorption_at_1_per_μm_eV": 4.94, "onset_above_band_gap_eV": 0.17, "onset_of_direct_absorption_at_10_per_μm_eV": 5.83, "direct_absorption_at_589_nm_per_μm": 0, "efficiency_of_an_ideal_solar_cell_0.5_μm_thick_by_direct_absorption_percent": 0.0}, "structure": {"cell": {"a": 8.918, "b": 8.704, "c": 4.268, "beta": 90.98}, "sites": [["Mg", "2a", 0, 0, 0], ["N", "4i", 0.2387, 0, 0.0033], ["H", "4i", 0.2838, 0, 0.7857], ["H", "8j", 0.216, 0.4069, 0.8846], ["I", "4h", 0, 0.2393, 0.5]], "relaxed_in": "r²SCAN+rVV10", "starting_structure": "a guess, made by putting other elements into another crystal's structure, and relaxing or resizing it with learned potentials"}, "ground_state": {"method": "r²SCAN+rVV10", "program": "dft", "energy_above_hull_meV_per_atom": 0, "magnetic_order": "none"}, "notes_on_the_results": {"notes": ["Every transition is moved up by 0.54 eV, which makes the least direct gap 4.84 eV, as in HSE06. The band gap in HSE06 is 4.77 eV, and without phonons nothing is absorbed between the two.", "The transition across r²SCAN+rVV10's least direct gap, at Γ, is allowed: its Kane energy 2|p|²/m is 3.15 eV, as a mean over polarisations.", "Some polarisation reaches 1 per μm at 4.86 eV, and at 5.29 eV all of them do, a spread of 0.43 eV. The first polarisation lies along a and the last along c, 89° apart.", "Up to 12 eV, the mean ε₂, smoothed by 0.1 eV, has a peak of 8.1 at 7.4 eV.", "Spin–orbit coupling, which is left out, narrows the least direct gap by 0.22 eV, and may move the onsets by as much."]}, "run_times": {"this_property": ["HSE06 single point with band energies (11 atoms, 36 k-points, bands at 3 k-points): 9 s on 16 vCPUs (AMD EPYC).", "r²SCAN+rVV10 single point with independent-particle optics (11 atoms, 120 k-points, 60-point k-mesh for the optics, 66 bands, k·p interpolation between the k-points): 33 s on 4 vCPUs (AMD EPYC).", "r²SCAN+rVV10 single point with independent-particle optics (11 atoms, 120 k-points, 1 k-point for the optics, 21 empty bands): 16 s on 4 vCPUs (AMD EPYC).", "Together these used 5.7 vCPU-minutes."]}}